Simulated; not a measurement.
{"formula": "Y3Co2Ge7", "space_group": "Cmmm", "property": "orbital make-up of the electronic states", "method": {"name": "r²SCAN, with Löwdin's projections of the states", "program": "our DFT code", "known_error": "In our tests on 61 crystals, our DFT code and VASP agreed within 0.05 eV on a centre and 1 point on a share nine times in ten, but another choice of orbitals often changes a share by 10 to 60% of itself, and typically moves a centre by 0.1 eV, or by 0.3 for an early metal's d and 0.7 for a metal's p."}, "notes": ["Our DFT code projects the states on free atoms' orbitals, made orthogonal by Löwdin's method, and our own script averages over energy, so counts and shares are approximate.", "A shell's centre is the mean energy of the middle 80% of its filled states, over all its element's atoms, and its marks are the means around their 10% and 90% points. Its count includes its share of the bonds, so a formally empty shell has one too.", "Energies are from the Fermi level, and states are counted down to −12 eV, or −17 for Y 4d, Ge 4s and Ge 4p. A shell may have gaps between its marks, so its centre is a mean and needn't be a level. Weight in a distant band can pull a mark far out, and the centre too.", "Densities of states are of both spins, and are converged to about 5%, except beside narrow peaks and in dips. Those at the Fermi level are averaged over about 0.1 eV, so beside a steep edge they take in its tail.", "The rest of the states lies in shells that aren't named, such as most elements' outer s, or in no orbital, as between the atoms. Most metals' empty p shells aren't projected on, so their neighbours' counts and shares take in part of that weight.", "The d shell of Y is wide enough to take in part of the neighbours' states, so its weight in the filled states and at the Fermi level can be too high.", "The remaining notes are on the crystal's structure and ground state.", "r²SCAN puts the magnetic metals Cr, Fe and Co too low in energy beside many of their compounds, so one that has been made can seem unstable, most of all where that element is among its competing phases."], "values": {"filled_shells": {"Y 4d": {"electrons_per_atom": 2.2, "centre_eV": -3.0, "lower_mark_eV": -8.9, "upper_mark_eV": -0.5}, "Co 3d": {"electrons_per_atom": 8.0, "centre_eV": -1.95, "lower_mark_eV": -3.7, "upper_mark_eV": -0.6}, "Ge 4s": {"electrons_per_atom": 1.4, "centre_eV": -8.78, "lower_mark_eV": -11.3, "upper_mark_eV": -4.0}, "Ge 4p": {"electrons_per_atom": 2.7, "centre_eV": -3.4, "lower_mark_eV": -7.7, "upper_mark_eV": -0.9}}, "states_at_the_fermi_level_per_eV_per_atom": 0.49, "mean_states_per_eV_per_atom_in_ranges_from_the_fermi_level": {"−1.5 to 0 eV": 0.66, "−0.3 to 0 eV": 0.6, "0 to 0.3 eV": 0.45, "0 to 1.5 eV": 0.33}, "shares_at_the_fermi_level_percent": {"Co 3d": 33, "Ge 4p": 33, "Y 4d": 24, "Ge 4s": 6, "the rest": 4}, "states_at_the_fermi_level_per_eV_per_atom_of_its_element": {"Y 4d": 0.46, "Co 3d": 0.98, "Ge 4s": 0.053, "Ge 4p": 0.28}}, "structure": {"cell": {"a": 4.164, "b": 25.034, "c": 4.173}, "sites": [["Y", "2a", 0, 0, 0], ["Y", "4j", 0, 0.3156, 0.5], ["Co", "4i", 0, 0.1287, 0], ["Ge", "2c", 0.5, 0, 0.5], ["Ge", "4i", 0, 0.22, 0], ["Ge", "4i", 0, 0.4103, 0], ["Ge", "4j", 0, 0.0894, 0.5]], "relaxed_in": "r²SCAN", "starting_structure": "a calculated one from the Alexandria database"}, "ground_state": {"method": "r²SCAN", "program": "our DFT code", "energy_above_hull_meV_per_atom": 22, "magnetic_order": "none"}, "notes_on_the_results": {"notes": ["Within 1.5 eV of the Fermi level the density of states, per eV and atom and averaged over about 0.1 eV, is highest (1.04) at the lower end of that range. Within 1.5 eV of the Fermi level it is lowest (0.23) at +0.80 eV."]}, "run_times": {"this_property": ["Our DFT code, r²SCAN single point with density of states (12 atoms, 9×9×9 k-mesh, 16×16×16 k-mesh for the density of states): 75 s on 16 vCPUs (AMD EPYC)."]}}